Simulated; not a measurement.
{"formula": "NbZn16", "space_group": "Cmcm", "property": "vacancy", "of": {"defect": "Zn vacancy", "site": ["Zn", "8g", 0.1628, 0.6423, 0.25], "charge": 0}, "method": {"name": "r²SCAN supercell, relaxed in a fixed cell", "program": "dft", "known_error": "In 25 pure metals the vacancy's energy was 0.3 eV from the measured one on average and up to 1.1 eV off; no alloy or metallic compound was checked, and of magnetic compounds only two oxides, whose O vacancies were 0.3 and 0.9 eV too high."}, "notes": ["It is in a supercell of 102 atoms that repeats every 11.3 Å.", "In the compound the chemical potential of Zn is at most its element's, and wherever it is lower, the vacancy costs less by as much.", "An element's sites are numbered in the order in which the structure lists them."], "structure": {"cell": {"a": 7.622, "b": 11.278, "c": 11.468}, "sites": [["Nb", "4c", 0, 0.0472, 0.25], ["Zn", "4a", 0, 0, 0], ["Zn", "4c", 0, 0.2907, 0.25], ["Zn", "8f", 0, 0.1769, 0.64], ["Zn", "8f", 0, 0.3808, 0.533], ["Zn", "8g", 0.1628, 0.6423, 0.25], ["Zn", "16h", 0.1681, 0.1869, 0.0692], ["Zn", "16h", 0.2041, 0.4464, 0.1331]], "relaxed_in": "r²SCAN", "starting_structure": "a calculated one from the Materials Project"}, "values": {"formation_energy_with_its_atom_put_in_its_element_eV": 0.19, "the_same_with_no_atom_moved_eV": 0.69, "element_as": "hcp Zn (space group P6_3/mmc)", "change_of_net_moment_muB": 0.0}, "ground_state": {"method": "r²SCAN", "program": "dft", "energy_above_hull_meV_per_atom": 0, "magnetic_order": "none"}, "notes_on_the_results": {"notes": ["Of the sites that DFT relaxed, the cheapest is Zn5.", "Relaxing moves the nearest atoms: 9 Zn by between 0.38 Å inwards and 0.03 Å outwards; 1 Nb by 0.02 Å outwards. The only distance that shortens by 0.4 Å or more, to under 3.6 Å, is Zn–Zn, from 4.15 to 3.47 Å.", "A learned potential (PET-OMat) gave DFT its first guesses, and found no other low minimum by pushing the atoms around this vacancy. From the undistorted crystal, DFT reached the same energy. Also relaxed: Zn4, 0.22 eV higher (its largest move is Zn's 0.23 Å); Zn3, 0.27 eV higher (its largest move is Zn's 0.59 Å and its shortest new contact is Zn–Zn at 3.04 Å); Zn1, 0.31 eV higher (its largest move is Zn's 0.43 Å); Zn2, 0.42 eV higher. That comparison is only on the relaxation's coarser k-points. Zn6 and Zn7 don't count, since on relaxing a neighbour moves into the vacancy."]}, "run_times": {"this_property": ["The learned potential PET-OMat, relaxations of a supercell with a vacancy (101 atoms, 7 defect positions): 2.5 min on 16 vCPUs (AMD EPYC).", "r²SCAN relaxation in a fixed cell, 15 runs (3×3×3 k-mesh): from 80 s (101 atoms, 5 steps) to 9.6 min (101 atoms, 11 steps) on 16 vCPUs (AMD EPYC), summing to 62 min.", "r²SCAN single point, 38 runs: from 14 s (34 atoms, 81 k-points) to 7.7 min (101 atoms, 3×3×3 k-mesh, spin-polarised) on 16 vCPUs, summing to 2.5 h.", "Together these used 58 vCPU-hours.", "Its runs, timed or not, include those on the perfect crystal, but not any shared ones behind its element's energy."]}}